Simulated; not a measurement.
{"formula": "Ca3Co2Si4O14", "space_group": "C2/c", "property": "band gap", "method": {"name": "HSE06, without phonons or spin–orbit coupling", "program": "dft", "known_error": "In our tests on 44 magnetic insulators of 3d metals, HSE06 missed the measured gap, mostly an edge of absorption, by 0.7 eV on average, and was usually too wide."}, "notes": ["The least direct gap is taken within one spin.", "Excitations within a partly filled d shell can absorb light far below this gap.", "Coordinates of k are in the reciprocal axes of the conventional cell.", "The remaining notes are on the crystal's structure and ground state.", "r²SCAN+U can choose the wrong magnetic order, or give one to a crystal that really has none."], "caution": "The crystal's structure or ground state is in some doubt; see the notes after the results.", "structure": {"cell": {"a": 16.82, "b": 7.617, "c": 9.99, "beta": 122.81}, "sites": [["Ca", "4e", 0, 0.3447, 0.25], ["Ca", "8f", 0.1973, 0.031, 0.4598], ["Co", "4a", 0, 0, 0], ["Co", "4e", 0, 0.7899, 0.25], ["Si", "8f", 0.1259, 0.3348, 0.6462], ["Si", "8f", 0.1761, 0.292, 0.1561], ["O", "8f", 0.0518, 0.3988, 0.6903], ["O", "8f", 0.0644, 0.0367, 0.7175], ["O", "8f", 0.086, 0.2032, 0.4968], ["O", "8f", 0.1029, 0.164, 0.0155], ["O", "8f", 0.1654, 0.4962, 0.0926], ["O", "8f", 0.1805, 0.2903, 0.32], ["O", "8f", 0.2203, 0.2651, 0.8157]], "relaxed_in": "r²SCAN+U (U = 2.3 eV on Co)", "starting_structure": "a calculated one from the Materials Project"}, "values": {"band_gap_eV": 2.86, "gap_type": "indirect, but nearly direct", "valence_top_at": "zone-boundary point k = (0.5, 0.5, 0)", "conduction_bottom_at": "zone-boundary point k = (1, 0, 0)", "least_direct_gap_eV": 2.87, "least_direct_gap_at": "zone-boundary point k = (0.5, 0.5, 0)", "sizes_of_the_largest_moments_within_atomic_spheres_μB": {"Co": 3.02, "O": 0.17}}, "ground_state": {"method": "r²SCAN+U", "program": "dft", "energy_above_hull_meV_per_atom": 41, "band_gap_eV": 1.44, "magnetic_order": "ferromagnetic", "kind_of_order_is_decided_in_this_method": false}, "notes_on_the_results": {"notes": ["Both edges belong to the minority spin.", "HSE06's result is from a start with the d or f orbitals filled another way.", "From the usual start a spin shrank or turned over, and the run ended 9 meV per atom higher, with no atom moved.", "The remaining notes are on the crystal's structure and ground state.", "The magnetic order is undecided, since the lowest states are too close to rank with confidence."]}, "run_times": {"this_property": ["HSE06 single point with band energies, 2 runs (46 atoms, 16 k-points, bands at 4 k-points, spin-polarised): 78 s to 1.9 min each on 32 vCPUs (AMD EPYC).", "PBEsol+U single point, 2 runs (46 atoms, 9 k-points, spin-polarised): 26 s each on 4 vCPUs.", "PBEsol+U search for the lowest filling of the orbitals (46 atoms, 9 k-points, spin-polarised, light settings): 13 min on 4 vCPUs (AMD EPYC 9R45).", "Together these used 2.6 vCPU-hours."]}}